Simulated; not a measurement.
{"step": "CNH* → CN* + H*", "face": "Al₃Ti(110)", "about": "Part of a network of reactions for the thermal atomic layer deposition of Al3Ti on itself. The slab was cut from the crystal at rev-vdW-DF2's lattice (a = 3.833, c = 8.610 Å), and is 8.1 Å thick, with its lowest 57% of atoms held and Al outermost. In rev-vdW-DF2 it had the lowest surface energy of 23 endings of 9 low-index faces that aren't polar, each in its smallest cell, at chemical potentials midway between those of the film's equilibria with its two neighbouring solids. In rev-vdW-DF2's tests of this slab with Cl, CO and an adatom, a finer k-mesh than the energies' moved an energy of adsorption by up to 0.03 eV (1.9%), a wider cell (where the site was the same) by 0.007 eV (0.5%), and more held layers by 0.07 eV (4.5%), where the percentages are of those energies' mean size.", "method": "Plane-wave PAW DFT in our DFT code. rev-vdW-DF2 made the structures and vibrations, from starts that learned potentials proposed, and r²SCAN+rVV10, optB88-vdW and RPBE are single points on those structures. optB88-vdW is close kin to rev-vdW-DF2, so their agreement shows little, and RPBE has no dispersion, so it binds large fragments too weakly. A star marks what is adsorbed. Each fragment is alone in its cell on a clean face, where a film that grows is crowded and rough. Energies are electronic, with no zero-point energy unless they say so. The slab is Al66Ti18, with its lowest 48 atoms held, in a cell of 1.40 nm² by 22.5 Å, with a dipole correction. Its k-mesh is 2×2 shifted for structures and 3×3 shifted for energies, which are extrapolated from a Gaussian smearing of 0.2 eV. Each energy had a search for lower electronic states. rev-vdW-DF2's also tested for a magnet, and the other methods have spin only where it found one. Wavenumbers are with the slab held still, so by the reduced mass the stretch of a bond to one of its atoms is too low, by up to about half where that atom is much the lighter. Reactants and products are each at their lowest found, and apart, from runs that aren't among those timed here. Atoms count as bonded within 1.22 times the sum of their covalent radii plus 0.1 Å, and hollows of different stacking aren't told apart.", "search": "The learned potential PET-MAD began 18 scans and 40 guesses with the bonds half made, and refined the lowest, which it also tried at 24 other places. Another learned potential climbed from 32 copies of the lowest tops. DFT tried 2 of the lowest paths, and a lower one may exist. Moves between sites and conformers are taken to be faster than the step. One calculator jumped between all these structures, which is the likely cause of any warning on its trajectory's energy.", "known_errors": ["Against 15 barriers of small molecules on Ru, Rh, Ir and NiAl, derived from measurements (three are those of functionals that match molecular beams, one of them RPBE), the mean absolute error was 0.41 eV (46% of the mean size) in rev-vdW-DF2, 0.50 (55%) in r²SCAN+rVV10, 0.35 (39%) in optB88-vdW and 0.16 (18%) in RPBE. On average rev-vdW-DF2 put the 7 from the gas 0.56 eV (77%) too low, the 5 splittings on the surface 0.29 eV (31%) too low and the 3 recombinations 0.28 eV (22%) too high. In rev-vdW-DF2, 29 differences between them of over 0.2 eV (0.87 on average) were 58% off, and 86% had the right sign. So rev-vdW-DF2 missed our pass mark (0.2 eV and 25%, with differences under 50% off and 85% right in sign). RPBE met it. Trends between faces are barely tested. No measured case had a halogen, a precursor or a large ligand, or was on Mo or a silicide.", "A random 162 steps were searched again on PET-MAD alone, about three times as hard and from another seed. In rev-vdW-DF2 its top was over 0.1 eV lower (about 14% of a typical barrier) in 24, and that much higher in 11. Only 10 of the lower ones were converged saddles that lead to the products, and those were at most 0.5 eV lower.", "As a test of the program alone, VASP made r²SCAN+rVV10 single points on the same structures for 1099 steps of smaller fragments without spin. Its barriers differed from our DFT code's by a mean 0.004 eV (0.6% of their mean size), and by at most 0.03."], "outcome": "The top is a saddle that was converged on DFT's forces, with a negative curvature along its mode. DFT relaxations from its two sides gave the structures before and after it. Those could stop at 0.05 eV/Å, so either may be a shelf and no true minimum.", "top_above_the_reactants_eV": {"rev-vdW-DF2": 1.09, "r²SCAN+rVV10": 1.24, "optB88-vdW": 1.07, "RPBE": 1.19, "range": "0.17 eV, 15% of their mean size (0.17 eV without RPBE)"}, "reaction_energy_eV": {"rev-vdW-DF2": -0.1, "r²SCAN+rVV10": 0.0, "optB88-vdW": -0.14, "RPBE": 0.11, "range": "0.25 eV, of values near zero (0.14 eV without RPBE)", "signs": "differ, but only by RPBE's"}, "rates": {"about": "By transition-state theory, at kT/h over the highest in free energy of the top and the two sides, with no tunnelling, diffusion or count of equivalent paths. Where two fragments meet, a constant is per site, and is to be multiplied by both coverages. The adsorbate's atoms vibrate harmonically on a rigid slab, with imaginary modes and those under 50 cm⁻¹ raised to that, which understates the entropy of what is loosely bound.", "°C": [200, 300, 400], "forward": {"rev-vdW-DF2_zero_point_change_to_the_top_eV": -0.19, "rev-vdW-DF2_prefactor_over_the_top_at_300_°C_per_s": "1.4e+13", "log10_rate_constant_per_s": {"rev-vdW-DF2": [3.5, 5.3, 6.5], "r²SCAN+rVV10": [1.9, 4.0, 5.4], "optB88-vdW": [3.8, 5.5, 6.7], "RPBE": [2.4, 4.4, 5.8], "range": [1.9, 1.5, 1.3], "range_without_RPBE": [1.9, 1.5, 1.3]}}, "backward": {"rev-vdW-DF2_zero_point_change_to_the_top_eV": -0.05, "rev-vdW-DF2_prefactor_over_the_top_at_300_°C_per_s": "1.8e+13", "log10_rate_constant_per_s": {"rev-vdW-DF2": [1.1, 3.3, 4.8], "r²SCAN+rVV10": [0.5, 2.8, 4.4], "optB88-vdW": [0.8, 3.1, 4.6], "RPBE": [2.2, 4.2, 5.6], "range": [1.7, 1.4, 1.2], "range_without_RPBE": [0.6, 0.5, 0.4]}}}, "in_rev-vdW-DF2": {"apart": {"CNH*": "C to 2 Al and 1 Ti; N to 2 Al", "CN*": "C to 2 Al and 1 Ti; N to 2 Al and 1 Ti", "H*": "H to 2 Al and 1 Ti"}, "along_the_path": {"before": {"eV_against_the_top_on_the_structures_mesh": -0.96, "parting_N2–H3_Å": 1.03, "bonded": "C to 2 Al and 1 Ti; N to 1 Al and 1 Ti"}, "top": {"eV_against_the_top_on_the_structures_mesh": 0.0, "parting_N2–H3_Å": 1.56, "bonded": "C to 2 Al and 1 Ti; N to 1 Al and 1 Ti; H to 1 Al"}, "after": {"eV_against_the_top_on_the_structures_mesh": -1.01, "parting_N2–H3_Å": 2.42, "bonded": "C to 2 Al and 1 Ti; N to 2 Al and 1 Ti; H to 2 Al"}}, "at_the_top": {"bonds_to_the_slab_Å": {"C1–Al(s)": [2.0, 2.05], "C1–Ti(s)": [2.19], "N2–Al(s)": [1.98], "N2–Ti(s)": [2.3], "H3–Al(s)": [1.74]}, "own_bonds_Å": {"C1–N2": 1.31}, "bader_charge_e": -2.62, "bader_charges_e": {"C1": -0.86, "N2": -1.38, "H3": -0.38}, "work_function_eV": {"clean": 4.3, "with_it": 4.39}, "d_band_centre_of_the_bonded_atoms_when_clean_eV": 1.23, "largest_move_of_a_slab_atom_Å": 0.23, "wavenumbers_cm-1": "1131i 227 282 373 408 419 695 1183 1320", "structure_Å": "C1 0.00 0.00 0.70; N2 0.32 -1.25 0.91; H3 -0.82 -2.20 1.39; Ti(s) -0.06 -0.83 -1.32; Al(s) 1.38 1.36 0.06; Al(s) -1.46 1.23 0.10; Al(s) 1.26 -2.79 0.09; Al(s) -1.60 -3.08 0.10"}}, "run_times": ["a search for a fragment's poses with the learned potential PET-MAD (87 atoms): 259 s on 16 vCPUs (Intel Xeon).", "a search for a step's saddles with the learned potential PET-MAD (87 atoms): 1,255 s on 16 vCPUs (Intel Xeon).", "rev-vdW-DF2 search for a saddle and its ends in our DFT code, with the learned potential PET-MAD choosing the steps (87 atoms): 622 s on 16 vCPUs (Intel Xeon).", "rev-vdW-DF2 relaxation of a slab in our DFT code (84 atoms): 22 s on 16 vCPUs (AMD EPYC).", "rev-vdW-DF2 single point on a slab in our DFT code, with a search for lower electronic states, 3 runs (84 to 87 atoms): 23 to 285 s each on 16 vCPUs (AMD EPYC, Intel Xeon).", "r²SCAN+rVV10 single point on a slab in our DFT code, with a search for lower electronic states, 2 runs (84 to 87 atoms): 110 to 124 s each on 16 vCPUs (AMD EPYC, Intel Xeon).", "optB88-vdW single point on a slab in our DFT code, with a search for lower electronic states, 2 runs (84 to 87 atoms): 43 to 44 s each on 16 vCPUs (AMD EPYC, Intel Xeon).", "RPBE single point on a slab in our DFT code, with a search for lower electronic states, 2 runs (84 to 87 atoms): 31 to 45 s each on 16 vCPUs (AMD EPYC, Intel Xeon).", "searches for saddles and their ends with a learned potential, and not DFT (87 atoms): 17 s on one shared H100.", "rev-vdW-DF2 force constants of an adsorbate by finite differences in our DFT code (87 atoms): 219 s on 16 vCPUs (AMD EPYC)."]}